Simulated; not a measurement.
{"formula": "Sc2Rh5ZnB2", "space_group": "P4/mbm", "property": "dilute substitutional solute", "of": {"solute": "N", "on_the_site_of": "B"}, "method": {"name": "r²SCAN supercell, relaxed in a fixed cell and corrected for its strain", "program": "dft", "known_error": "In pure non-magnetic metals, plain r²SCAN missed 22 measured heats of solution by 0.13 eV on average and up to 0.5, 32 changes of volume by 0.6 Å³ and up to 3.8, with transition metals' the worst, and 18 bindings with a vacancy by 0.07 eV and up to 0.2, and all three heats at saturation were 0.3 to 0.7 eV too high; no compound was checked."}, "notes": ["One atom of N took the place of one of B in a supercell of 80 atoms that repeats every 11.1 Å, and the atoms were relaxed in the fixed cell."], "values": {"replaces": "B", "heat_of_solution_from_its_element_eV": 1.28, "chemical_potential_of_the_replaced_atom_for_that_heat_from_its_element_eV": -1.27, "heat_of_solution_at_saturation_eV": 3.23, "change_of_volume_Å3_per_solute_atom": -0.4}, "structure": {"cell": {"a": 9.277, "c": 3.038}, "sites": [["Sc", "4g", 0.1754, 0.6754, 0], ["Rh", "2c", 0, 0.5, 0.5], ["Rh", "8j", 0.0705, 0.2169, 0.5], ["Zn", "2a", 0, 0, 0], ["B", "4g", 0.374, 0.874, 0]], "relaxed_in": "r²SCAN", "starting_structure": "a calculated one from the Materials Cloud three-dimensional crystals database, as copied in the data set Massive Atomic Diversity"}, "ground_state": {"method": "r²SCAN", "program": "dft", "energy_above_hull_meV_per_atom": 0, "magnetic_order": "none"}, "notes_on_the_results": {"notes": ["Its heat of solution on B is 1.28 eV, counted from N₂ molecules. That is for the growth of the host that favours the solute most, with a chemical potential, counted from the element at 0 K, of −1.27 eV for B, in equilibrium with solid Sc₂Rh₆B from OQMD and solid ScRh₂Zn from OQMD. At saturation the heat on B is 3.23 eV, with chemical potentials, counted from the elements at 0 K, of −1.72 eV for N and −1.03 eV for B, in equilibrium with solid BN from the Materials Project, solid ScN from the Materials Project, solid RhZn from the Materials Project and solid Sc₂Rh₆B from OQMD. That heat depends on how stable solid Sc₂Rh₆B really is, for which only a predicted structure was used. The higher the heat at saturation, the less dissolves there. The other elements' sites weren't calculated, and may be cheaper.", "Relaxing moves the nearest atoms: 6 Rh by 0.01 Å inwards. The N ends 0.07 Å off the site, and as nearest neighbours has 6 Rh at 2.13 to 2.29 Å and 1 Sc at 2.53 Å. By the cell's stress and the host's bulk modulus, each atom of N would shrink the crystal by 0.4 Å³, or 3% of a mean atom's volume. This state has no moments, and no run started with one on the solute.", "No site between the atoms was calculated. The cell was relaxed again after the N had been pushed 0.3 Å off its place, so that no symmetry could hold it. That gained no more than 0.02 eV. A lower form may still have been missed. Zero-point motion and the entropy of vibrations are left out."]}, "run_times": {"this_property": ["Choice of a supercell: 3 s on 16 vCPUs (AMD EPYC).", "r²SCAN single point, 5 runs: from 13 s (20 atoms, 768 k-points) to 2.7 min (80 atoms, 192 k-points) on 16 vCPUs (AMD EPYC), summing to 5.5 min.", "r²SCAN relaxation in a fixed cell, 3 runs (80 atoms, 3×3×3 k-mesh): from 62 s to 2.5 min (both of those: 5 steps) on 16 vCPUs (AMD EPYC), summing to 4.8 min.", "Together these used 2.8 vCPU-hours.", "Its runs, timed or not, include those on the perfect crystal, but not any shared ones behind its elements' energies and its competing phases."]}}